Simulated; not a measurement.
{"material": "amorphous Si₃₇B₃₄Y₂₉ oxide", "nominal_atomic_percent": {"B": 12.66, "O": 62.76, "Si": 13.78, "Y": 10.8}, "how_its_cells_were_made": "The learned potential PET-MAD-S 1.6 cooled 6 melts of about 102 atoms (starting temperature 3900 to 4500 K) at 110 to 120 K/ps, with its pressure corrected to DFT's, to 45% of their starting temperature, and then to 300 K in a few ps. VASP, in r²SCAN+rVV10 without spin, then relaxed each glass's atoms and volume at 0 K. Springs kept the hot anions from pairing. So fast a quench leaves more disorder than a real glass has, and the composition may really crystallise or unmix.", "cell": "Number 2 of 6. One cell's values scatter about the glass's.", "atoms_in_the_cell": {"B": 13, "O": 64, "Si": 14, "Y": 11}, "structure": {"method": "A learned potential's quench, last relaxed in r²SCAN+rVV10 by our DFT code.", "cubic_cell_side_angstrom": 10.696, "positions_angstrom": {"B": [[1.63, 4.6, 4.43], [8.89, 1.31, 7.74], [10.53, 8.57, 1.96], [4.62, 9.18, 0.43], [4.9, 8.32, 8.71], [0.08, 0.69, 9.39], [7.36, 7.48, 5.69], [1.77, 7.29, 7.46], [7.37, 1.45, 1.83], [8.81, 7.24, 0.95], [4.39, 3.06, 2.08], [4.98, 7.96, 2.64], [6.73, 2.28, 4.05]], "O": [[1.38, 0.36, 6.38], [3.5, 4.79, 8.72], [10.02, 9.23, 5.75], [6.7, 0.29, 1.86], [0.4, 7.05, 7.05], [2.24, 8.68, 7.3], [0.91, 5.76, 4.48], [3.9, 4.29, 1.74], [1.34, 4.43, 0.67], [1.79, 6.94, 8.97], [6.75, 4.0, 7.08], [4.59, 7.03, 9.09], [0.58, 1.53, 10.5], [7.15, 4.18, 9.68], [5.14, 8.6, 7.44], [7.67, 7.41, 1.7], [1.4, 10.61, 9.07], [2.03, 3.99, 5.56], [7.44, 2.44, 2.87], [6.37, 5.13, 1.19], [3.59, 0.21, 7.76], [6.46, 6.46, 5.67], [4.82, 2.11, 9.2], [3.99, 2.48, 3.29], [10.03, 3.66, 10.38], [2.78, 2.73, 7.49], [9.88, 10.4, 9.86], [8.98, 1.8, 6.4], [1.88, 2.18, 1.56], [2.09, 8.2, 4.47], [9.75, 3.46, 4.63], [8.69, 7.01, 6.02], [0.66, 9.65, 2.02], [10.27, 1.46, 8.31], [4.8, 9.26, 9.76], [5.5, 6.76, 3.09], [9.71, 8.3, 0.94], [3.28, 5.96, 0.25], [2.73, 6.36, 6.83], [6.34, 3.44, 4.72], [9.25, 8.26, 8.27], [2.63, 0.5, 3.18], [4.14, 10.36, 0.94], [5.08, 2.01, 6.58], [7.39, 9.57, 9.83], [8.46, 10.6, 7.68], [7.88, 2.01, 8.54], [10.17, 2.83, 2.07], [9.09, 4.41, 7.73], [10.6, 7.69, 3.05], [2.22, 6.5, 2.4], [6.43, 1.04, 4.49], [5.14, 2.42, 1.19], [4.61, 8.83, 3.6], [0.99, 1.93, 4.16], [9.13, 6.12, 0.26], [7.89, 5.33, 3.24], [7.1, 8.75, 5.39], [4.94, 8.14, 1.25], [1.14, 4.44, 7.79], [4.3, 4.56, 6.27], [7.86, 1.9, 0.65], [1.95, 4.01, 3.22], [9.56, 0.75, 3.81]], "Si": [[5.49, 3.5, 6.17], [2.72, 4.51, 7.13], [1.31, 7.08, 3.63], [10.13, 2.26, 3.62], [9.82, 7.99, 6.75], [2.52, 5.17, 1.53], [2.09, 10.27, 7.61], [4.03, 1.76, 7.82], [3.21, 6.26, 9.38], [8.73, 9.64, 9.01], [2.3, 2.2, 3.15], [0.47, 2.96, 0.67], [7.79, 3.63, 8.32], [6.83, 6.15, 2.34]], "Y": [[4.47, 7.49, 5.73], [1.94, 0.1, 0.75], [10.51, 5.44, 9.15], [5.07, 4.17, 10.36], [6.35, 0.7, 10.22], [8.24, 4.86, 5.37], [0.47, 2.59, 6.62], [8.34, 4.06, 1.03], [4.85, 0.22, 3.07], [8.21, 10.63, 5.41], [0.93, 10.14, 4.38]]}}, "density": {"method": "The volume that VASP's r²SCAN+rVV10 gave after the learned potential's quench.", "known_error": "It was 4% from the measured density (root mean square) in 45 oxide glasses and dense films.", "g_per_cm3": 3.44}, "thermal_conductivity": {"method": "Calculated by the harmonic theory of Allen and Feldman, in r²SCAN+rVV10 without spin, by our plane-wave PAW DFT code. That relaxed the cell's atoms again at its volume, to 0.003 eV/Å, and found its force constants by perturbation theory, at 500 eV and Γ. They were interpolated to 4×4×4 wavevectors, with the long-ranged forces of the Born charges. A mode's diffusivity sums its couplings to the others by the heat flux, and we gave that sum's delta function a Gaussian's standard deviation of 1.5 meV, which is four spacings of the lower half of the modes. The modes have Bose–Einstein statistics, and the structure is frozen at every temperature. Anharmonicity, the long free paths of sound waves, any electrons' heat and a film's interfaces are left out.", "known_error": "It usually reads low, and it failed its check on films. For about 55 bulk oxide glasses at room temperature, it gave a median 0.8 of the measured value, and 0.65 to 1.1 for eight in ten. About a quarter of those were measured as diffusivities, which we multiplied by our own heat capacities. For 19 oxide and nitride films the median was 0.8 too, but that range was 0.5 to 1.6, and it predicted the changes between one laboratory's films no better than assuming none. In–Zn and In–Ga–Zn oxides read 0.45 to 0.75, and no oxide of Hf or Zr could be checked. Other temperatures are nearly unchecked, and the cold values can be much lower still, as Si₃N₄'s was at 100 K.", "cautions": ["Some of these results are doubtful; see the notes after them."], "at_300_k_w_per_m_k": 0.717, "along_x_y_and_z_at_300_k_w_per_m_k": [0.722, 0.713, 0.716], "by_temperature_w_per_m_k": {"100 K": 0.381, "150 K": 0.511, "200 K": 0.601, "250 K": 0.667, "300 K": 0.717, "400 K": 0.786, "500 K": 0.829, "600 K": 0.858}, "notes_on_the_results": {"cautions": ["In this cell, some interpolated modes away from Γ are imaginary, and are left out."]}}, "dielectric_response": {"method": "Perturbation theory in r²SCAN+rVV10 by our DFT code, on a shifted 2×2×2 mesh, with the ions' part from the harmonic modes at Γ. One soft mode can dominate that part in a cell.", "known_error": "These weren't themselves checked against measurements. In 356 oxide cells both constants were a median 2% above those of a method in VASP, whose static constant erred by about 25% against measured oxides. That one was 1.6 to 1.8 times too high for five of nine films with much La or Zr, and only 0.4 to 0.6 of the four highest measured constants, those of Nb₂O₅, SrTa₂O₆, LaLuO₃ and a bismuth borate.", "electronic_dielectric_constant": 2.87, "static_dielectric_constant": 10.0, "mean_born_charges_e": {"B": 2.26, "O": -1.83, "Si": 3.37, "Y": 3.68}}, "run_times": ["r²SCAN+rVV10 relaxation, perturbation theory with a field and Allen–Feldman sums in our DFT code (102 atoms): 425 s on 16 vCPUs (AMD EPYC)."]}